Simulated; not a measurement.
{"formula": "ScZn2Si", "space_group": "P4/mmm", "property": "electric field gradients and quadrupole couplings", "method": {"name": "r²SCAN", "program": "dft", "known_error": "In our tests on 74 crystals, 83 quadrupole couplings of various elements lay typically 10% from the measured ones, and within 25% four times in five, though small ones can be far off."}, "notes": ["The gradients are for atoms at rest. Vzz is the tensor's principal value of largest size. A coupling is the size of eQVzz/h, for the isotope's tabulated quadrupole moment Q (Stone, IAEA, INDC(NDS)-0833, 2021)."], "caution": "Some of these results are doubtful; see the notes after them.", "values": {"sites": {"Sc": {"Vzz_1e21_V_per_m2": 0.5, "asymmetry": 0.0, "Vzz_axis": "along c", "isotope": "45Sc", "quadrupole_coupling_size_MHz": 2.65, "highest_NQR_line_MHz": 0.568}, "Zn": {"Vzz_1e21_V_per_m2": 2.68, "asymmetry": 0.72, "isotope": "67Zn", "quadrupole_coupling_size_MHz": 7.9, "highest_NQR_line_MHz": 2.19}, "Si": {"Vzz_1e21_V_per_m2": 5.34, "asymmetry": 0.0}}}, "structure": {"cell": {"a": 3.899, "c": 4.122}, "sites": [["Sc", "1a", 0, 0, 0], ["Zn", "2e", 0, 0.5, 0.5], ["Si", "1c", 0.5, 0.5, 0]], "relaxed_in": "r²SCAN", "starting_structure": "a calculated one from the Alexandria database"}, "ground_state": {"method": "r²SCAN", "program": "dft", "energy_above_hull_meV_per_atom": 60, "magnetic_order": "none"}, "notes_on_the_results": {"notes": ["At Zn and Si, a coarser mesh of k-points may change the gradient by up to a quarter, or by 0.04 × 10²¹ V/m² where it is small."]}, "run_times": {"this_property": ["r²SCAN single point with electric field gradients (4 atoms, 15,200 k-points): 13 s on 16 vCPUs (AMD EPYC).", "r²SCAN single point with electric field gradients (4 atoms, 6,300 k-points): 17 s on 4 vCPUs (AMD EPYC).", "Together these used 4.6 vCPU-minutes."]}}